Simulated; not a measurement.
{"material": "amorphous SiO₂/largely crystalline HfO₂ with an oxide layer of 75% Al and 25% Ti", "family": "dipole layers between amorphous silica and largely crystalline hafnia", "design": {"dopant": "Al", "codopant": "Ti", "share": 25}, "added_cations_1e14_per_cm2": {"Al": 5.44, "Ti": 1.81}, "method": "Learned potentials made this structure. NEP89 quenched the two films, and PET-MAD relaxed them, and then, with every mass set to 25 u, melted the middle of the stack at 5000 K, held it at 3200 K for 4.5 ps, cooled it to 1400 K in 9 ps and then to 100 K, and relaxed it. r²SCAN at 500 eV (PAW, Γ point, dipole correction) then relaxed it for up to 12 steps, towards 0.12 eV/Å. Atoms tagged 0 stayed where the potentials put them, and those tagged 2 moved as one body. The undoped stacks' and crystalline oxides' values were calculated beforehand in the DFT code, with the same PAW files. A threshold shift is the vacuum step of a blank, which is the same stack with a layer of HfO₂, less this stack's.", "check_against_measurements": "This method missed its check: for six elements, differences between mean shifts were 0.32 V off, where 0.25 was allowed and predicting no change gives 0.44. That supports a large change's direction, and not its size. The other quantities are unchecked. Measured with Al alone, in other stacks: +40 mV for each 10¹⁴/cm² (Suarez-Segovia et al., IEEE Electron Device Letters), and +0.12 V for 0.56 nm of its oxide (Zheng et al., IEEE Transactions on Electron Devices, 2022). Measured with Ti alone, in other stacks: about +0.25 V for 1 nm of its oxide (Maeng et al., Applied Physics Letters 96, 082905, 2010).", "limits": "There is no silicon channel, gate metal or fixed charge, and the layer was put at the interface by hand. The potentials have no explicit long-range electrostatics. PET-MAD's energies favour large dipoles more than r²SCAN's do, so it probably exaggerates differences between layers. The slab's free faces can set its gap. The melt's height is fixed by an assumed volume for each oxide, which the added thickness mostly repeats.", "note": "This is one small glass. Its step scatters from glass to glass by 0.6 to 1.2 V, depending on the layer, so only the mean of many is a prediction. A state's shares are as the DFT code divides it among the atoms, and another division would give other shares.", "zero_of_the_shifts": "The blank only adds HfO₂ to HfO₂, which should shift nothing, yet its vacuum step lies 0.26 ± 0.05 V from that of the stack with no layer, for an unknown cause. So the zero of these shifts is unsure by about that much, and those from the blank were mostly more negative than the measured ones.", "threshold_shift_of_all_cells_V": {"mean": 0.167, "standard_error": 0.069, "cells": 128, "mean_from_the_stack_with_no_layer": 0.431}, "r2SCAN": {"vacuum_step_hafnia_less_silica_eV": -0.741, "slab_gap_eV": 2.759, "highest_filled_state_shares": {"O": 0.95, "Si": 0.0, "Hf": 0.05, "Al": 0.0, "Ti": 0.0}, "lowest_empty_state_shares": {"O": 0.21, "Si": 0.02, "Hf": 0.01, "Al": 0.0, "Ti": 0.76}, "threshold_shift_V": -0.611, "largest_force_left_eV_per_angstrom": 0.073, "dopants": {"Al": {"effective_coordination_number": 3.88, "oxygen_bond_angstrom": 1.767, "share_of_its_oxygens_on_Si": 0.47, "share_of_its_oxygens_on_Hf": 0.53}, "Ti": {"effective_coordination_number": 3.75, "oxygen_bond_angstrom": 1.832, "share_of_its_oxygens_on_Si": 0.38, "share_of_its_oxygens_on_Hf": 0.5}}, "Si_O_Si_bridges": 42, "oxygens_on_one_Si": 12, "O_O_bonds": 0}, "structure_from_the_learned_potentials": {"cell_angstrom": [10.5, 10.5, 28.0], "elements": "O O O O Si O O Si O Si O Si O O O O O Si Si O O Si Si Si O Si O O O Si O O O Si Si O O O Si O Si O O Si O Si O O Si O O O O O Si O O O O O O Si O Si Si O O O Si O O Si O O Hf O O O O O Hf O Hf Hf O O O Hf Hf O Hf Hf O O Hf Hf O O O O O O O O O Hf O O Hf Hf O O O O O O O Hf O O O Hf Hf Hf O Hf Hf O O O Hf O O O Hf O O O Hf O Hf O Hf O Al O O O O Al Al Ti O O Al O O Al O Al Ti O O O O", "tags": "111010101100111010101010011111110101000001110000000000011001110011110001112212122212112122222111111122121221212212112121112111222212211221112122111111111111111111111", "positions_angstrom": [[2.962, 6.129, 11.308], [7.449, 8.282, 9.437], [1.097, 2.2, 12.538], [5.884, 2.443, 5.367], [0.548, 2.909, 11.107], [0.564, 1.267, 5.282], [7.14, 10.261, 11.254], [8.22, 1.629, 8.167], [7.479, 4.756, 12.959], [4.378, 6.856, 11.6], [4.979, 0.571, 7.133], [3.121, 4.092, 7.55], [6.802, 7.696, 12.041], [0.399, 8.618, 9.652], [0.357, 6.831, 11.691], [8.508, 2.124, 5.128], [9.109, 8.603, 11.35], [9.2, 8.319, 5.744], [1.58, 7.947, 8.819], [8.0, 7.351, 5.138], [5.522, 0.919, 9.689], [5.835, 0.018, 8.386], [7.544, 8.689, 11.021], [1.862, 1.843, 8.644], [3.276, 1.653, 5.498], [4.4, 7.874, 8.885], [8.271, 1.809, 9.773], [3.355, 4.802, 8.987], [9.158, 6.543, 9.511], [10.017, 7.567, 10.52], [9.587, 3.598, 11.471], [1.411, 6.356, 9.149], [7.012, 6.582, 7.415], [8.476, 3.507, 12.652], [3.934, 6.487, 6.037], [2.99, 8.493, 9.384], [9.583, 1.3, 7.364], [5.411, 6.386, 5.343], [4.66, 1.943, 6.317], [0.157, 7.94, 5.095], [6.974, 6.236, 5.814], [2.568, 10.405, 13.886], [3.094, 1.678, 9.672], [7.979, 1.155, 11.238], [1.915, 0.639, 7.553], [9.534, 1.0, 5.76], [1.792, 3.168, 7.682], [2.84, 7.321, 5.178], [8.152, 7.243, 8.376], [7.395, 0.229, 7.979], [2.162, 9.77, 5.292], [4.149, 7.168, 7.479], [7.429, 4.682, 5.496], [3.195, 5.057, 6.262], [1.643, 8.293, 5.675], [4.172, 0.734, 12.024], [5.016, 7.022, 10.097], [9.048, 9.944, 5.493], [7.467, 2.858, 7.409], [9.044, 7.028, 13.612], [4.874, 3.082, 10.991], [4.383, 1.557, 10.627], [4.41, 3.12, 7.406], [1.981, 0.748, 5.907], [2.289, 5.354, 10.085], [0.622, 1.97, 9.757], [5.38, 9.043, 8.522], [1.49, 4.15, 10.751], [7.337, 3.072, 5.801], [9.196, 7.953, 7.347], [1.437, 8.235, 7.272], [0.084, 6.786, 13.303], [6.0, 8.181, 16.981], [2.231, 0.751, 18.047], [2.267, 0.38, 22.477], [0.515, 6.779, 22.901], [2.353, 7.198, 17.84], [2.271, 9.627, 20.893], [9.684, 0.727, 17.753], [5.768, 9.634, 20.889], [9.266, 0.381, 22.475], [5.768, 7.107, 21.09], [9.117, 9.505, 18.691], [5.767, 0.384, 22.474], [7.464, 5.592, 18.26], [7.027, 1.061, 15.802], [5.767, 1.857, 21.084], [10.451, 4.378, 15.38], [7.519, 8.221, 21.373], [7.518, 4.338, 22.846], [5.767, 5.633, 22.478], [0.519, 2.966, 21.375], [4.019, 4.338, 22.85], [0.504, 5.286, 13.748], [7.792, 6.952, 16.732], [2.682, 2.005, 14.085], [4.015, 8.67, 19.248], [2.387, 3.368, 17.606], [0.294, 5.704, 18.909], [1.451, 5.413, 16.337], [0.518, 4.336, 22.846], [9.268, 7.102, 21.08], [0.294, 3.025, 19.224], [7.521, 6.781, 22.9], [7.51, 8.296, 19.266], [7.518, 2.971, 21.372], [2.268, 7.099, 21.087], [3.745, 7.158, 15.356], [4.016, 8.219, 21.377], [9.278, 4.521, 18.774], [7.518, 9.588, 22.848], [0.516, 9.586, 22.844], [7.643, 3.134, 19.214], [2.268, 1.849, 21.085], [1.239, 2.607, 15.384], [9.086, 5.595, 16.092], [4.016, 6.779, 22.905], [5.794, 4.382, 18.797], [9.269, 1.852, 21.086], [0.465, 8.765, 19.214], [4.214, 5.475, 18.554], [2.207, 5.216, 18.499], [4.017, 2.97, 21.375], [5.839, 9.334, 18.694], [4.317, 2.903, 19.347], [7.74, 1.84, 17.444], [2.267, 5.63, 22.478], [5.767, 4.385, 20.891], [4.017, 1.529, 22.901], [4.019, 9.588, 22.85], [3.928, 2.029, 17.652], [7.516, 1.531, 22.899], [9.265, 9.63, 20.89], [5.84, 2.964, 17.321], [0.706, 2.045, 17.561], [9.268, 4.379, 20.889], [0.518, 1.528, 22.904], [9.45, 3.216, 17.037], [2.23, 9.192, 18.459], [5.119, 9.601, 14.577], [9.267, 5.632, 22.472], [9.274, 2.968, 13.987], [0.518, 8.216, 21.372], [2.27, 4.378, 20.894], [7.401, 6.596, 13.284], [1.796, 9.082, 16.364], [6.664, 6.94, 14.875], [7.276, 2.426, 12.152], [0.005, 0.234, 14.614], [4.048, 9.785, 13.076], [5.412, 0.46, 15.708], [5.444, 3.879, 12.483], [7.341, 0.272, 18.615], [1.02, 7.818, 14.252], [10.15, 1.428, 13.477], [4.106, 8.218, 12.394], [4.116, 3.325, 13.518], [5.29, 7.958, 15.361], [9.334, 0.936, 12.041], [1.216, 9.558, 14.75], [2.114, 7.156, 16.005], [4.025, 1.607, 15.532], [9.023, 8.387, 17.066], [4.897, 0.17, 17.431], [5.192, 5.686, 12.419]]}, "structure_after_r2SCAN": {"cell_angstrom": [10.5, 10.5, 28.0], "elements": "O O O O Si O O Si O Si O Si O O O O O Si Si O O Si Si Si O Si O O O Si O O O Si Si O O O Si O Si O O Si O Si O O Si O O O O O Si O O O O O O Si O Si Si O O O Si O O Si O O Hf O O O O O Hf O Hf Hf O O O Hf Hf O Hf Hf O O Hf Hf O O O O O O O O O Hf O O Hf Hf O O O O O O O Hf O O O Hf Hf Hf O Hf Hf O O O Hf O O O Hf O O O Hf O Hf O Hf O Al O O O O Al Al Ti O O Al O O Al O Al Ti O O O O", "tags": "111010101100111010101010011111110101000001110000000000011001110011110001112212122212112122222111111122121221212212112121112111222212211221112122111111111111111111111", "positions_angstrom": [[3.018, 6.016, 11.3], [7.465, 8.27, 9.435], [1.16, 2.09, 12.394], [5.884, 2.443, 5.367], [0.557, 2.851, 11.035], [0.564, 1.267, 5.282], [7.147, 10.189, 11.249], [8.22, 1.629, 8.167], [7.523, 4.615, 12.85], [4.435, 6.769, 11.507], [4.979, 0.571, 7.133], [3.121, 4.092, 7.55], [6.858, 7.612, 12.009], [0.419, 8.61, 9.623], [0.432, 6.74, 11.54], [8.508, 2.124, 5.128], [9.153, 8.541, 11.337], [9.2, 8.319, 5.744], [1.615, 7.939, 8.811], [8.0, 7.351, 5.138], [5.516, 0.876, 9.707], [5.835, 0.018, 8.386], [7.587, 8.632, 11.022], [1.862, 1.843, 8.644], [3.276, 1.653, 5.498], [4.428, 7.856, 8.876], [8.258, 1.776, 9.766], [3.382, 4.786, 8.978], [9.167, 6.514, 9.468], [10.044, 7.532, 10.458], [9.598, 3.525, 11.387], [1.454, 6.344, 9.11], [7.012, 6.582, 7.415], [8.517, 3.362, 12.58], [3.934, 6.487, 6.037], [3.022, 8.473, 9.394], [9.583, 1.3, 7.364], [5.411, 6.386, 5.343], [4.66, 1.943, 6.317], [0.157, 7.94, 5.095], [6.974, 6.236, 5.814], [2.621, 10.212, 13.705], [3.089, 1.701, 9.683], [8.01, 1.062, 11.21], [1.915, 0.639, 7.553], [9.534, 1.0, 5.76], [1.792, 3.168, 7.682], [2.84, 7.321, 5.178], [8.152, 7.243, 8.376], [7.395, 0.229, 7.979], [2.162, 9.77, 5.292], [4.149, 7.168, 7.479], [7.429, 4.682, 5.496], [3.195, 5.057, 6.262], [1.643, 8.293, 5.675], [4.164, 0.797, 12.03], [5.058, 6.907, 10.004], [9.048, 9.944, 5.493], [7.467, 2.858, 7.409], [9.134, 6.809, 13.458], [4.945, 3.1, 10.901], [4.4, 1.592, 10.597], [4.41, 3.12, 7.406], [1.981, 0.748, 5.907], [2.296, 5.322, 10.057], [0.597, 1.911, 9.694], [5.4, 9.036, 8.53], [1.481, 4.097, 10.655], [7.337, 3.072, 5.801], [9.196, 7.953, 7.347], [1.437, 8.235, 7.272], [0.17, 6.594, 13.139], [6.167, 7.97, 16.707], [2.47, 0.475, 17.711], [2.501, 0.039, 22.103], [0.749, 6.438, 22.527], [2.586, 6.93, 17.545], [2.505, 9.286, 20.518], [9.917, 0.444, 17.416], [6.002, 9.293, 20.515], [9.5, 0.04, 22.101], [6.002, 6.766, 20.716], [9.363, 9.235, 18.333], [6.001, 0.043, 22.099], [7.66, 5.315, 18.039], [7.29, 0.771, 15.463], [6.001, 1.516, 20.709], [10.635, 4.185, 15.175], [7.752, 7.88, 20.999], [7.752, 3.998, 22.472], [6.001, 5.292, 22.104], [0.753, 2.625, 21.001], [4.253, 3.997, 22.475], [0.584, 5.078, 13.504], [7.959, 6.762, 16.585], [2.861, 1.817, 13.808], [4.256, 8.388, 18.9], [2.605, 3.086, 17.244], [0.534, 5.403, 18.592], [1.7, 5.161, 16.038], [0.751, 3.995, 22.472], [9.502, 6.761, 20.706], [0.527, 2.723, 18.869], [7.754, 6.44, 22.526], [7.744, 7.975, 18.839], [7.752, 2.63, 20.998], [2.501, 6.758, 20.713], [3.906, 6.964, 15.017], [4.25, 7.878, 21.003], [9.496, 4.252, 18.411], [7.752, 9.248, 22.474], [0.75, 9.245, 22.469], [7.872, 2.822, 18.847], [2.502, 1.508, 20.711], [1.367, 2.344, 15.082], [9.336, 5.387, 16.025], [4.249, 6.438, 22.531], [6.025, 4.074, 18.437], [9.503, 1.512, 20.711], [0.687, 8.457, 18.862], [4.44, 5.165, 18.203], [2.439, 4.925, 18.161], [4.251, 2.629, 21.0], [6.065, 9.116, 18.38], [4.56, 2.572, 18.983], [7.999, 1.552, 17.108], [2.501, 5.289, 22.104], [6.001, 4.044, 20.517], [4.251, 1.188, 22.527], [4.253, 9.247, 22.476], [4.145, 1.775, 17.279], [7.75, 1.19, 22.524], [9.499, 9.289, 20.516], [6.074, 2.691, 16.941], [0.938, 1.745, 17.216], [9.502, 4.038, 20.515], [0.751, 1.187, 22.53], [9.664, 2.934, 16.714], [2.462, 8.926, 18.174], [5.282, 9.374, 14.325], [9.501, 5.291, 22.098], [9.351, 2.82, 13.879], [0.752, 7.875, 20.998], [2.504, 4.037, 20.52], [7.485, 6.424, 13.144], [1.953, 8.834, 16.114], [6.812, 6.657, 14.747], [7.298, 2.298, 12.126], [0.052, -0.002, 14.445], [4.129, 9.682, 12.942], [5.662, 0.234, 15.404], [5.52, 3.857, 12.414], [7.596, 0.004, 18.303], [1.118, 7.608, 14.054], [10.263, 1.287, 13.392], [4.148, 8.196, 12.144], [4.193, 3.312, 13.418], [5.454, 7.731, 15.112], [9.388, 0.854, 11.962], [1.285, 9.343, 14.55], [2.299, 6.931, 15.732], [4.27, 1.358, 15.159], [9.255, 8.176, 16.68], [5.134, -0.06, 17.108], [5.288, 5.667, 12.372]]}, "run_times": ["melt and quench of 2 cells with the learned potential PET-MAD, 64 runs (165 atoms): 2,324 to 6,083 s each on 4 vCPUs (AMD EPYC, Intel Xeon).", "r²SCAN relaxation, 128 runs (165 atoms): 109 to 715 s each on 16 vCPUs (AMD EPYC, Intel Xeon).", "HSE06 single point, 4 runs (165 atoms): 461 to 932 s each on 16 vCPUs (AMD EPYC, Intel Xeon)."]}